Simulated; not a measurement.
{"formula": "NiPt7Cu4", "space_group": "P-3m1", "property": "relaxed structure and formation energy", "method": {"name": "r²SCAN", "program": "dft", "known_error": "On magnetic metals in our tests, it missed measured formation enthalpies by 0.08 eV per atom and volumes by 2% on average. Its competing phases and elements may have used any of our builds. Put on one zero, their energies agreed within 0.13 meV per atom in nine of ten, but about one magnetic run in fifty ended in another state."}, "notes": ["A learned potential took the relaxation's first steps, and DFT finished it. No distortion of lower symmetry was looked for, except any that an order of spins or orbitals brings, so the crystal may be unstable against one.", "The values with spin–orbit coupling rest on a further run, with no atom moved and the spins started along c. All the others leave it out.", "The hull is built from a list of measured and predicted phases of these elements, in the same method. Most of those were relaxed by a learned potential and then loosely by DFT, which in a few left the potential's cell as it was.", "In our tests the cohesive energies of 22 transition metals missed by 0.4 eV per atom on average, and a compound carries its elements' errors in proportion.", "The states at the Fermi level are averaged over about 0.1 eV.", "A label such as Pt1 counts that element's sites, in the structure's order.", "The formation energy is relative to ferromagnetic fcc Ni, fcc Pt and fcc Cu.", "Our list of phases has no other structure of this formula, so none was compared.", "r²SCAN can give a metal moments that are too large, or that the real one lacks, and can choose the wrong order."], "caution": "Some of these results are doubtful; see the notes after them.", "values": {"formation_energy_eV_per_atom": -0.139, "energy_above_hull_meV_per_atom": 23, "cohesive_energy_eV_per_atom": 5.14, "band_gap_eV": 0.0, "states_at_fermi_level_per_eV_per_atom": 0.6, "unenhanced_sommerfeld_coefficient_mJ_per_K2_per_mol_of_atoms": 1.42, "density_g_per_cm3": 16.73, "volume_Å3_per_atom": 13.88, "magnetic_order": "ferromagnetic", "kind_of_order_is_decided_in_this_method": false, "net_moment_μB_per_formula_unit": 1.67, "formation_energy_with_spin_orbit_eV_per_atom": -0.131, "band_gap_with_spin_orbit_eV": 0.0, "states_at_fermi_level_with_spin_orbit_per_eV_per_atom": 0.61, "dimensions_of_bonding": 3, "is_polar": false, "nearest_neighbours_Å": {"Ni–Pt": 2.6, "Pt–Cu": 2.62}, "neighbours": {"Ni": "6 Pt at 2.60 Å and 6 Ni at 2.72 Å [cuboctahedron]", "Pt1": "6 Cu at 2.65 Å and 6 Pt at 2.72 Å [cuboctahedron]", "Pt2 and Pt4": "3 Cu at 2.62 to 2.63 Å and 9 Pt at 2.72 to 2.90 Å [cuboctahedron]", "Pt3": "3 Ni at 2.60 Å, 3 Cu at 2.66 Å and 6 Pt at 2.72 Å [cuboctahedron]", "Cu1 and Cu2": "6 Pt at 2.62 to 2.66 Å and 6 Cu at 2.72 Å [cuboctahedron]"}, "lowest_mixture_of_other_formulas": [{"formula": "PtCu", "space_group": "R-3m", "share_of_atoms": 0.583, "formation_energy_eV_per_atom": -0.184, "structure_is_from": "the Materials Project"}, {"formula": "NiPt2", "space_group": "I4/mmm", "share_of_atoms": 0.25, "formation_energy_eV_per_atom": -0.125, "structure_is_from": "Alexandria"}, {"formula": "Pt3Cu", "space_group": "Cmmm", "share_of_atoms": 0.167, "formation_energy_eV_per_atom": -0.141, "structure_is_from": "Alexandria"}], "energy_above_that_mixture_meV_per_atom": 23}, "structure": {"cell": {"a": 2.721, "c": 25.979}, "sites": [["Ni", "1a", 0, 0, 0], ["Pt", "1b", 0, 0, 0.5], ["Pt", "2c", 0, 0, 0.2432], ["Pt", "2d", "1/3", "2/3", 0.0799], ["Pt", "2d", "1/3", "2/3", 0.3369], ["Cu", "2d", "1/3", "2/3", 0.5819], ["Cu", "2d", "1/3", "2/3", 0.8376]], "relaxed_in": "r²SCAN", "before_relaxation": {"source": "a calculated one from the Alexandria database", "space_group": "P-3m1", "cell": {"a": 2.739, "c": 26.32}, "sites": [["Ni", "1a", 0, 0, 0], ["Pt", "1b", 0, 0, 0.5], ["Pt", "2c", 0, 0, 0.2436], ["Pt", "2d", "1/3", "2/3", 0.08], ["Pt", "2d", "1/3", "2/3", 0.3365], ["Cu", "2d", "1/3", "2/3", 0.5821], ["Cu", "2d", "1/3", "2/3", 0.8378]]}}, "notes_on_the_results": {"notes": ["Another state ties with parallel spins, which are shown by convention.", "The magnetic order is undecided, since the lowest states are too close to rank with confidence."]}, "run_times": {"relaxation_and_ground_state": ["The learned potential PET-OMat, first guess at the structure, which DFT may not use (12 atoms): 7 s on 4 vCPUs (Intel Xeon).", "r²SCAN single point, 4 runs (12 atoms): from 15 s (225 k-points, light settings) to 64 s (338 k-points, spin-polarised, light settings) on 4 vCPUs (Intel Xeon), summing to 2.0 min.", "r²SCAN single point, 9 runs (spin-polarised): from 10 s (12 atoms, 392 k-points, light settings) to 3.6 min (48 atoms, 96 k-points, light settings) on 16 vCPUs, summing to 11 min.", "r²SCAN relaxation, 3 runs (spin-polarised): from 24 s (12 atoms, 648 k-points, 4 steps) to 59 s (24 atoms, 324 k-points, 5 steps) on 16 vCPUs, summing to 1.8 min.", "r²SCAN single point with band energies (12 atoms, 648 k-points, bands at 122 k-points, spin-polarised): 46 s on 16 vCPUs (Intel Xeon).", "r²SCAN single point with density of states (12 atoms, 144 k-points, 1,152-point k-mesh for the density of states, spin-polarised): 13 s on 16 vCPUs (AMD EPYC).", "r²SCAN+SOC single point with density of states (12 atoms, 144 k-points, 1,152-point k-mesh for the density of states): 85 s on 16 vCPUs (Intel Xeon).", "Together these used 4.2 vCPU-hours."]}}